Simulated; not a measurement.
{"formula": "ScTiGa2", "space_group": "P4/mmm", "property": "orbital make-up of the electronic states", "method": {"name": "r²SCAN, with Löwdin's projections of the states", "program": "our DFT code", "known_error": "In our tests on 61 crystals, our DFT code and VASP agreed within 0.05 eV on a centre and 1 point on a share nine times in ten, but another choice of orbitals often changes a share by 10 to 60% of itself, and typically moves a centre by 0.1 eV, or by 0.3 for an early metal's d and 0.7 for a metal's p."}, "notes": ["Our DFT code projects the states on free atoms' orbitals, made orthogonal by Löwdin's method, and our own script averages over energy, so counts and shares are approximate.", "A shell's centre is the mean energy of the middle 80% of its filled states, over all its element's atoms, and its marks are the means around their 10% and 90% points. Its count includes its share of the bonds, so a formally empty shell has one too.", "Energies are from the Fermi level, and states are counted down to −17 eV. A shell may have gaps between its marks, so its centre is a mean and needn't be a level. Weight in a distant band can pull a mark far out, and the centre too.", "Densities of states are of both spins, and are converged to about 5%, except beside narrow peaks and in dips. Those at the Fermi level are averaged over about 0.1 eV, so beside a steep edge they take in its tail.", "The rest of the states lies in shells that aren't named, such as most elements' outer s, or in no orbital, as between the atoms. Most metals' empty p shells aren't projected on, so their neighbours' counts and shares take in part of that weight.", "The d shell of Sc is wide enough to take in part of the neighbours' states, so its weight in the filled states and at the Fermi level can be too high.", "The remaining notes are on the crystal's structure and ground state.", "r²SCAN can give a metal moments that are too large, or that the real one lacks, and can choose the wrong order."], "caution": "The crystal's structure or ground state is in some doubt; see the notes after the results.", "structure": {"cell": {"a": 2.909, "c": 7.977}, "sites": [["Sc", "1a", 0, 0, 0], ["Ti", "1b", 0, 0, 0.5], ["Ga", "2h", 0.5, 0.5, 0.2618]], "relaxed_in": "r²SCAN", "starting_structure": "a calculated one from the Alexandria database"}, "values": {"filled_shells": {"Sc 3d": {"electrons_per_atom": 2.0, "centre_eV": -1.76, "lower_mark_eV": -5.4, "upper_mark_eV": -0.2}, "Ti 3d": {"electrons_per_atom": 2.9, "centre_eV": -1.45, "lower_mark_eV": -4.6, "upper_mark_eV": -0.2}, "Ga 4s": {"electrons_per_atom": 1.1, "centre_eV": -6.76, "lower_mark_eV": -9.1, "upper_mark_eV": -3.3}, "Ga 4p": {"electrons_per_atom": 2.4, "centre_eV": -2.91, "lower_mark_eV": -7.1, "upper_mark_eV": -0.9}}, "states_at_the_fermi_level_per_eV_per_atom": 0.66, "mean_states_per_eV_per_atom_in_ranges_from_the_fermi_level": {"−1.5 to 0 eV": 0.63, "−0.3 to 0 eV": 0.71, "0 to 0.3 eV": 0.61, "0 to 1.5 eV": 0.68}, "shares_at_the_fermi_level_percent": {"Ti 3d": 49, "Sc 3d": 31, "Ga 4p": 14, "Ga 4s": 2, "the rest": 4}, "states_at_the_fermi_level_per_eV_per_atom_of_its_element": {"Sc 3d": 0.82, "Ti 3d": 1.28, "Ga 4s": 0.028, "Ga 4p": 0.18}}, "ground_state": {"method": "r²SCAN", "program": "our DFT code", "energy_above_hull_meV_per_atom": 55, "magnetic_order": "antiferromagnetic", "kind_of_order_is_decided_in_this_method": false}, "notes_on_the_results": {"notes": ["Within 1.5 eV of the Fermi level the density of states, per eV and atom and averaged over about 0.1 eV, is highest (1.14) at the upper end of that range. Within 1.5 eV of the Fermi level it is lowest (0.45) at +0.50 eV.", "The remaining notes are on the crystal's structure and ground state.", "The magnetic order is undecided, since the lowest states are too close to rank with confidence."]}, "run_times": {"this_property": ["Our DFT code, r²SCAN single point with density of states (8 atoms, 432 k-points, 2,645-point k-mesh for the density of states, spin-polarised): 25 s on 16 vCPUs (Intel Xeon)."]}}